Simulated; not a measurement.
{"formula": "Sr2Ni16Al", "space_group": "R3m", "property": "plasma frequency and Fermi velocity", "method": {"name": "r²SCAN", "program": "The DFT code and BoltzTraP2 26.3.1", "known_error": "In our tests on 28 metals, its plasma frequencies missed the measured ones by 13% in the median and were mostly too high, most of all in the magnets Fe and FeSn, at 1.7 and 2.6 times the measured."}, "notes": ["BoltzTraP2 interpolated the bands from 2128 irreducible k-points. The sums over the Fermi surface are at 300 K, without spin–orbit coupling. The plasma frequency is Drude's, unscreened. All electrons are taken to have one mean free path λ, which isn't calculated. Correlations that make electrons heavier are left out.", "These are the figures of the magnetic order that is given, and can change much with that order.", "The remaining notes are on the crystal's structure and ground state.", "r²SCAN can give a metal moments that are too large, or that the real one lacks, and can choose the wrong order."], "values": {"plasma_frequency_eV": 2.81, "rms_fermi_velocity_1e5_m_per_s": 1.98, "resistivity_times_mean_free_path_1e-16_ohm_m2": 18.2, "lowest_plasma_frequency_eV": 2.59, "highest_plasma_frequency_eV": 2.91, "resistivity_times_mean_free_path_along_best_axis_1e-16_ohm_m2": 16.6, "resistivity_times_mean_free_path_along_worst_axis_1e-16_ohm_m2": 22.6, "spin_polarisation_of_current_percent": 66}, "structure": {"cell": {"a": 8.384, "c": 12.117}, "sites": [["Sr", "3a", 0, 0, 0], ["Sr", "3a", 0, 0, 0.3052], ["Ni", "3a", 0, 0, 0.5522], ["Ni", "9b", 0.1614, 0.8386, 0.8261], ["Ni", "9b", 0.1672, 0.8328, 0.4833], ["Ni", "9b", 0.1714, 0.8286, 0.1391], ["Ni", "18c", -0.0004, 0.2859, 0.649], ["Al", "3a", 0, 0, 0.7426]], "relaxed_in": "r²SCAN", "starting_structure": "a calculated one from the Alexandria database"}, "ground_state": {"method": "r²SCAN", "program": "dft", "energy_above_hull_meV_per_atom": 52, "magnetic_order": "ferromagnetic"}, "notes_on_the_results": {"notes": ["The plasma frequency is 2.91 eV in the ab plane and 2.59 along c, with a root mean square of 2.81.", "The resistivity times λ is 16.6 × 10⁻¹⁶ Ω m² in the ab plane and 22.6 along c, with a harmonic mean of 18.2.", "The mean plasma frequency is 2.56 eV for the majority spin and 1.17 eV for the minority spin, which add in squares. In these sums the two spins have 0.15 and 0.85 states per eV and atom, with root-mean-square velocities of 4.63 and 0.89 × 10⁵ m/s. With one relaxation time, the current's spin polarisation is 66%, in favour of the majority spin."]}, "run_times": {"this_property": ["r²SCAN single point with band energies, 24 runs (19 atoms, 400 k-points, spin-polarised): from 56 s (bands at 50 k-points) to 5.1 min (bands at 224 k-points) on 16 vCPUs, summing to 58 min.", "BoltzTraP2, band interpolation and Boltzmann transport, 5 runs (19 atoms): from 5 s (26 bands, 100 irreducible k-points) to 48 s (26 bands, 2,128 irreducible k-points) on 4 vCPUs (AMD EPYC), summing to 84 s.", "Together these used 16 vCPU-hours."]}}